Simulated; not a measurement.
{"formula": "C16H14N2O", "space_group": "P2_1/m", "property": "Bader charges", "method": {"name": "r²SCAN+rVV10, with Bader's analysis of the density", "program": "our DFT code", "known_error": "In our tests on over 100 crystals, our DFT code's and VASP's mean charges of an element differed by 0.01 e in the median, and by about 0.3 e at most, in perchlorates, where our DFT code's match a calculation with all the electrons."}, "notes": ["Sites are numbered by element in the order of the structure's list, and are given only where an element's atoms differ by 0.05 e or more.", "A Bader charge is not an oxidation state: in a salt it's usually smaller, and in an alloy it also counts how the atoms share the space.", "Our own script averages the atoms' charges, and gives any maximum of the density on a bond between two like atoms of a non-metal or metalloid to those atoms."], "caution": "The crystal's structure or ground state is in some doubt; see the notes after the results.", "structure": {"cell": {"a": 8.9, "b": 6.711, "c": 10.368, "beta": 97.2}, "sites": [["C", "2e", 0.0113, 0.25, 0.0566], ["C", "2e", 0.0317, 0.25, 0.3], ["C", "2e", 0.0419, 0.25, 0.828], ["C", "2e", 0.1057, 0.25, 0.9579], ["C", "2e", 0.2483, 0.25, 0.1688], ["C", "2e", 0.2609, 0.25, 0.0232], ["C", "2e", 0.3927, 0.25, 0.8473], ["C", "2e", 0.3868, 0.25, 0.5779], ["C", "2e", 0.7941, 0.25, 0.8984], ["C", "2e", 0.8112, 0.25, 0.6587], ["C", "2e", 0.8555, 0.25, 0.0287], ["C", "2e", 0.8846, 0.25, 0.7973], ["C", "4f", 0.3967, 0.0697, 0.7806], ["C", "4f", 0.3925, 0.071, 0.6462], ["H", "2e", 0.1241, 0.25, 0.3795], ["H", "2e", 0.1134, 0.25, 0.7508], ["H", "2e", 0.3826, 0.25, 0.4729], ["H", "2e", 0.672, 0.25, 0.8742], ["H", "2e", 0.7833, 0.25, 0.1052], ["H", "2e", 0.8955, 0.25, 0.5907], ["H", "4f", 0.0385, 0.6174, 0.6934], ["H", "4f", 0.2616, 0.6192, 0.361], ["H", "4f", 0.3962, 0.5694, 0.595], ["H", "4f", 0.4071, 0.5684, 0.835], ["O", "2e", 0.351, 0.25, 0.2578], ["N", "2e", 0.0964, 0.25, 0.1794], ["N", "2e", 0.3905, 0.25, 0.9829]], "relaxed_in": "r²SCAN+rVV10", "starting_structure": "a measured one from the Crystallography Open Database"}, "values": {"mean_charges_e": {"C": 0.19, "H": 0.06, "O": -1.21, "N": -1.29}, "charges_of_unlike_sites_e": {"C1": 0.35, "C2": 0.34, "C3": -0.03, "C4": -0.02, "C5": 1.52, "C6": 0.76, "C7": 0.32, "C8": -0.07, "C9": -0.04, "C10": -0.02, "C11": 0.0, "C12": 0.0, "C13": -0.03, "C14": -0.04, "H1": 0.08, "H2": 0.07, "H3": 0.09, "H4": 0.08, "H5": 0.06, "H6": 0.0, "H7": 0.05, "H8": 0.04, "H9": 0.05, "H10": 0.08, "N1": -1.33, "N2": -1.25}, "mean_basin_volumes_Å3": {"C": 9.9, "H": 6.7, "O": 17.2, "N": 13.7}}, "ground_state": {"method": "r²SCAN+rVV10", "program": "our DFT code", "energy_above_hull_meV_per_atom": 185, "magnetic_order": "none"}, "notes_on_the_results": {"notes": ["The basins leave out 3% of the cell, where the density is under 0.001 electrons per bohr³.", "The remaining notes are on the crystal's structure and ground state.", "In our tests on crystals of molecules, so narrow a gap in r²SCAN+rVV10 was typically 25 to 40% narrower than HSE06's, which may itself be too narrow."]}, "run_times": {"this_property": ["Our DFT code, r²SCAN+rVV10 single point with Bader charges (66 atoms, 72 k-points): 44 s on 16 vCPUs (Intel Xeon)."]}}